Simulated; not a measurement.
{"formula": "CeI2F", "space_group": "P6_3/mmc", "property": "Bader charges", "method": {"name": "r²SCAN+rVV10, with Bader's analysis of the density", "program": "our DFT code", "known_error": "In our tests on over 100 crystals, our DFT code's and VASP's mean charges of an element differed by 0.01 e in the median, and by about 0.3 e at most, in perchlorates, where our DFT code's match a calculation with all the electrons."}, "notes": ["A Bader charge is not an oxidation state: in a salt it's usually smaller, and in an alloy it also counts how the atoms share the space.", "Our own script averages the atoms' charges, and gives any maximum of the density on a bond between two like atoms of a non-metal or metalloid to those atoms.", "The values leave out spin–orbit coupling.", "The remaining notes are on the crystal's structure and ground state.", "r²SCAN leaves the 4f electron of trivalent Ce at the Fermi level, which can make an insulator a metal. A partly filled 4f shell has several states in r²SCAN, and a calculation can end in one that is up to 0.1 eV per atom above the lowest.", "r²SCAN+rVV10 can choose the wrong magnetic order, or give one to a crystal that really has none."], "caution": "The crystal's structure or ground state is in some doubt; see the notes after the results.", "values": {"mean_charges_e": {"Ce": 2.02, "I": -0.6, "F": -0.83}, "mean_basin_volumes_Å3": {"Ce": 19.4, "I": 45.1, "F": 12.2}}, "structure": {"cell": {"a": 4.241, "c": 15.665}, "sites": [["Ce", "2b", 0, 0, 0.25], ["I", "4f", "1/3", "2/3", 0.6088], ["F", "2c", "1/3", "2/3", 0.25]], "relaxed_in": "r²SCAN+rVV10", "starting_structure": "a calculated one, made by putting other elements into a structure from the Materials Project or the Crystallography Open Database and relaxing it with the learned potential PET-OMat"}, "ground_state": {"method": "r²SCAN+rVV10", "program": "our DFT code", "energy_above_hull_meV_per_atom": 0, "magnetic_order": "antiferromagnetic", "kind_of_order_is_decided_in_this_method": false}, "notes_on_the_results": {"notes": ["The remaining notes are on the crystal's structure and ground state.", "The magnetic order is undecided, since the states that were compared may fill their orbitals differently.", "In its magnetic order, a distortion shifts atoms by up to 0.04 Å, which is averaged out in the structure that is given.", "Beside the open 4f shell of trivalent Ce, the gap in r²SCAN+rVV10 usually opens at the 4f levels, and one of this size was typically a third of HSE06's in our tests."]}, "run_times": {"this_property": ["Our DFT code, r²SCAN+rVV10 single point with Bader charges (16 atoms, 80 k-points, spin-polarised): 85 s on 16 vCPUs (Intel Xeon)."]}}